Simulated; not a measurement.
{"fragment": "CO", "formula": "CO", "covered_by": "O*, 4 in the cell, or 4.0 a nm²", "face": "Rh(111)", "about": "Part of a network of reactions for the thermal atomic layer deposition of Rh on itself. The slab was cut from the crystal at rev-vdW-DF2's lattice (a = 3.811 Å), and is 6.6 Å thick, with its lowest 50% of atoms held. In rev-vdW-DF2's tests of this slab with Cl, CO and an adatom, a finer k-mesh than the energies' moved an energy of adsorption by up to 0.01 eV (0.6%), a wider cell (where the site was the same) by 0.04 eV (2.1%), and more held layers by 0.06 eV (3.0%), where the percentages are of those energies' mean size. The clean slab has no moment in rev-vdW-DF2, but r²SCAN+rVV10 has a magnetic state that is 3 meV an atom lower, which isn't used.", "method": "Plane-wave PAW DFT in our DFT code. rev-vdW-DF2 made the structures and vibrations, from starts that learned potentials proposed, and r²SCAN+rVV10, optB88-vdW and RPBE are single points on those structures. optB88-vdW is close kin to rev-vdW-DF2, so their agreement shows little. RPBE has no dispersion, so it binds large fragments too weakly, to the slab and to each other. A star marks what is adsorbed. Energies are electronic, with no zero-point energy unless they say so. PET-MAD ran with D3 dispersion. The slab is Rh64, with its lowest 32 atoms held, in a cell of 1.01 nm² by 22.5 Å, with a dipole correction. Its k-mesh is 2×2 shifted for structures and 3×3 shifted for energies, which are extrapolated from a Gaussian smearing of 0.2 eV. Each energy had a search for lower electronic states. rev-vdW-DF2's also tested for a magnet, and the other methods have spin only where it found one. In a bond or a structure the slab's atoms are marked (s) and the layer's (l), and z is from the slab's highest atom under the layer alone. Atoms count as bonded within 1.22 times the sum of their covalent radii plus 0.1 Å, and hollows of different stacking aren't told apart. Wavenumbers are with the slab held still, so by the reduced mass the stretch of a bond to one of its atoms is too low, by up to about half where that atom is much the lighter. The layer is held still too, so the stretch of a heavy atom's bond to one of its light atoms can be several times too low. The layer's copies are spectators, and whatever the equation names is added to them. Every structure has that same count, which stay whole on the slab but are arranged anew, and its energy is taken against the layer alone, as its own search arranged it, which needn't be the lowest way. What is added can squeeze the spectators into the rest of a small cell, which can cost more than on a wide face at this coverage. Only a metal atom that is added, bare or in a complex, may bond to spectators, and not if one of its ligands is their like. Any other bond to one counts as another species, and so as another step. Whether such a layer would form, or last at a process's temperature, isn't tested here.", "the_layer_alone_in_rev-vdW-DF2": {"copies_by_their_bonds": {"O to 3 Rh": 4}}, "known_errors": ["Against 9 binding energies of H, O and small molecules on Ru, Rh and Ir, derived from measurements, the mean absolute error was 0.33 eV (29% of the mean size) in rev-vdW-DF2, 0.49 (43%) in r²SCAN+rVV10, 0.33 (29%) in optB88-vdW and 0.29 (25%) in RPBE. In rev-vdW-DF2, all of them were too strong. RPBE's error is mostly that of NH₃ and two alkanes, which it binds too weakly or not at all. In rev-vdW-DF2, 7 differences between them of over 0.2 eV (0.61 on average) were 25% off, and 100% had the right sign. So rev-vdW-DF2 missed our pass mark (0.2 eV and 25%, with differences under 50% off and 85% right in sign). Trends between faces are barely tested. No measured case had a halogen, a precursor or a large ligand, or was on Mo or a compound.", "That check is of clean faces. Among spectators only two values were checked, water's binding among O on Ru and CO's barrier to burning among O on Rh (with 0.44 of a layer, against the measured 0.5), and the mean absolute error was 0.18 eV (20% of the mean size) in rev-vdW-DF2, 0.33 (37%) in r²SCAN+rVV10, 0.18 (21%) in optB88-vdW and 0.27 (30%) in RPBE. These are too few for a pass.", "A lower arrangement may exist. A fragment that is no step's reactant has seldom had such a start.", "Of 161 random states and tops on covered faces, a search twice as long from another seed found one lower by over 0.1 eV for 29 (18%), by 1.12 eV at most, and only a higher one for 25. It found one for 1 of the 2 that had none.", "In 14 random cases with no spin in the narrower cells, VASP's r²SCAN+rVV10 gave the saddles' heights over their two ends within 0.008 eV of this program's on average (1.0% of their mean size), and 0.04 eV at worst."], "search": "The learned potential PET-MAD relaxed 56 starts, and then 32 changes to the lowest. Another learned potential relaxed the lowest again. DFT relaxed 5 of the proposed structures.", "reaction": "CO(g) → CO*", "its_energy_eV": {"covered": {"rev-vdW-DF2": -1.92, "r²SCAN+rVV10": -2.13, "optB88-vdW": -1.89, "RPBE": -1.48, "range": "0.65 eV, 35% of their mean size (0.24 eV without RPBE)", "signs": "agree"}, "clean": {"rev-vdW-DF2": -2.1, "r²SCAN+rVV10": -2.3, "optB88-vdW": -2.0, "RPBE": -1.58}}, "rise_from_the_clean_face_eV": {"rev-vdW-DF2": 0.18, "r²SCAN+rVV10": 0.17, "optB88-vdW": 0.12, "RPBE": 0.1, "range": "0.08 eV, 56% of their mean size (0.06 eV without RPBE)", "signs": "agree"}, "in_rev-vdW-DF2": {"bonded": "C to 1 Rh", "bonded_on_the_clean_face": "C to 3 Rh", "bonds_to_the_slab_Å": {"C1–Rh(s)": [1.84]}, "own_bonds_Å": {"C1–O2": 1.15}, "bader_charge_e": -0.08, "bader_charges_e": {"C1": 1.0, "O2": -1.08}, "work_function_eV": {"the_layer_alone": 5.92, "with_it": 6.01}, "wavenumbers_cm-1": "52 57 393 407 438 2013", "to_the_nearest_spectators_Å": ["C1–O(l) 3.23", "C1–O(l) 3.27", "C1–O(l) 4.12"], "structure_Å": "C1 0.00 0.00 1.93; O2 0.01 0.02 3.08; Rh(s) 0.00 -0.04 0.09; O(l) -2.76 1.51 1.23; O(l) -0.05 -3.20 1.24; O(l) 3.98 -0.84 1.24"}, "run_times": ["a search for a fragment's layers with the learned potential PET-MAD (84 atoms): 712 s on 16 vCPUs (AMD EPYC).", "anneals by molecular dynamics, and relaxations with a learned potential, and not DFT (68 atoms): 103 s on one shared H100.", "relaxations with a learned potential, and not DFT, 2 runs (68 to 70 atoms): 1 s each on one shared H100.", "rev-vdW-DF2 relaxation of a slab in our DFT code, 10 runs (68 to 70 atoms): 27 to 205 s each on 16 vCPUs (AMD EPYC, Intel Xeon).", "rev-vdW-DF2 single point on a slab in our DFT code, with a search for lower electronic states, 3 runs (68 to 70 atoms): 31 to 581 s each on 16 vCPUs (AMD EPYC).", "a search for a fragment's poses with the learned potential PET-MAD (66 atoms): 106 s on 16 vCPUs (AMD EPYC).", "a search for a fragment's poses among spectators with the learned potential PET-MAD (70 atoms): 190 s on 16 vCPUs (AMD EPYC).", "r²SCAN+rVV10 single point on a slab in our DFT code, with a search for lower electronic states, 2 runs (68 to 70 atoms): 115 to 190 s each on 16 vCPUs (AMD EPYC).", "optB88-vdW single point on a slab in our DFT code, with a search for lower electronic states, 2 runs (68 to 70 atoms): 33 to 75 s each on 16 vCPUs (AMD EPYC).", "RPBE single point on a slab in our DFT code, with a search for lower electronic states, 2 runs (68 to 70 atoms): 24 to 55 s each on 16 vCPUs (AMD EPYC).", "rev-vdW-DF2 force constants of an adsorbate by finite differences in our DFT code (70 atoms): 242 s on 16 vCPUs (AMD EPYC)."]}